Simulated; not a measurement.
{"material": "amorphous Lu₀.₇Ga₀.₃O₁.₀₉N₀.₂₇ on Si", "family": "amorphous insulators on silicon, germanium and other cubic channels", "design": {"channel": "Si", "host": "Lu", "guest": "Ga", "share": 0.3, "nitrogen": 0.2}, "what": "one cell of amorphous Lu₀.₇Ga₀.₃O₁.₀₉N₀.₂₇", "formula": "Ga14Lu33N13O51", "method": "Quenched from the melt with the learned potential PET-MAD, which also gave the vibrations, and relaxed with its cell in r²SCAN (our DFT code). The gap with vibrations is from one snapshot, so its difference from the gap at rest is noisy. A gap is at Γ. It passes over one filled level for every 20 anions, and up to as many empty ones that are spread over fewer than ten atoms. The optical permittivity is from r²SCAN in VASP.", "check_against_measurements": {"summary": "This method failed its check, against internal photoemission from one group on 12 channels and photoemission from seven groups on silicon. Between channels, a change in the insulator's conduction edge over the channel's valence edge was 0.68 eV off (root mean square), where 0.5 was allowed and predicting no change gives 0.70. A change of insulator was 0.69 eV off for electrons, against 0.64, and 0.87 for holes, against 0.92. Without silica, both were about twice as far off as predicting no change. Against internal photoemission, the conduction edges of insulators other than silica lay 0.5 eV too low on silicon, on average, and 0.5 eV too high on germanium. Barriers for holes were 0.7 eV too high on average, and Al₂O₃'s and HfO₂'s on silicon 0.9 to 2.3 eV too high. Nine of the alloy channels weren't compared, SiGe among them. The channel's gap, which the barrier for electrons subtracts, is unchecked, as are the density, the permittivity and the bonds.", "properties": {}}, "caveats": ["By our own rule, a cell is partly crystallised if its cations' strongest Bragg peak is over half a perfect crystal's. Glassy ones have 0.15 to 0.4 of it, and some lie between.", "The hybrid's gaps of these glasses can miss those of real films by about 2 eV either way. Silica's is 9.9 eV against a measured 8.9 (Afanas'ev and Stesmans, 2000)."], "quench_ps": 14.4, "partly_crystallised": false, "density_g_cm3": 8.423, "optical_permittivity_zz": 4.084, "gap_ev": {"r2scan": 2.855, "hse06": 3.748, "dielectric_dependent_pbe0": 4.428, "dielectric_dependent_pbe0_with_vibrations": 4.275}, "cations": {"Ga": {"anions_around": 4.0, "median_bond_angstrom": 1.892}, "Lu": {"anions_around": 6.061, "median_bond_angstrom": 2.24}}, "largest_force_left_ev_angstrom": 0.034, "structure_from_learned_potential": {"lattice_angstrom": [[11.492, 0.0, 0.0], [0.0, 11.492, 0.0], [0.0, 0.0, 11.492]], "sites_fractional": [["Ga", 0.1042, 0.141, 0.3289], ["O", 0.4034, 0.8729, 0.4538], ["Lu", 0.4337, 0.4114, 0.0171], ["Lu", 0.8728, 0.197, 0.4191], ["Lu", 0.1626, 0.7941, 0.607], ["Ga", 0.5016, 0.4907, 0.493], ["Ga", 0.9625, 0.9884, 0.1855], ["O", 0.9794, 0.7277, 0.5742], ["O", 0.6147, 0.3211, 0.8102], ["N", 0.5091, 0.1809, 0.309], ["O", 0.0881, 0.9563, 0.556], ["Lu", 0.9251, 0.2318, 0.8161], ["Lu", 0.4381, 0.3795, 0.744], ["O", 0.0804, 0.3015, 0.9244], ["O", 0.624, 0.0419, 0.0798], ["N", 0.1006, 0.2594, 0.4651], ["O", 0.6078, 0.866, 0.5926], ["Lu", 0.9976, 0.4855, 0.9585], ["O", 0.5871, 0.388, 0.5813], ["Ga", 0.6181, 0.1507, 0.7913], ["O", 0.7013, 0.8062, 0.0054], ["N", 0.4867, 0.6357, 0.4205], ["Ga", 0.7023, 0.0054, 0.5863], ["Lu", 0.2402, 0.4525, 0.5455], ["O", 0.2252, 0.078, 0.957], ["O", 0.5773, 0.299, 0.0779], ["O", 0.3669, 0.1037, 0.5029], ["O", 0.2409, 0.6614, 0.486], ["O", 0.2326, 0.814, 0.975], ["O", 0.3918, 0.5208, 0.8751], ["Lu", 0.712, 0.3888, 0.9743], ["Lu", 0.3094, 0.6562, 0.0293], ["O", 0.8138, 0.567, 0.6139], ["O", 0.5609, 0.4143, 0.3139], ["O", 0.3907, 0.2761, 0.8929], ["Lu", 0.1928, 0.1245, 0.5822], ["Ga", 0.6271, 0.6784, 0.9413], ["Lu", 0.5796, 0.5714, 0.217], ["Lu", 0.7533, 0.75, 0.6506], ["N", 0.2242, 0.0679, 0.244], ["N", 0.5933, 0.1131, 0.6339], ["O", 0.7663, 0.7578, 0.4628], ["Lu", 0.4393, 0.9695, 0.6229], ["Ga", 0.0346, 0.6773, 0.2017], ["O", 0.7687, 0.1306, 0.857], ["O", 0.0105, 0.5357, 0.281], ["Ga", 0.9965, 0.3434, 0.5714], ["Lu", 0.449, 0.6652, 0.7712], ["Lu", 0.3277, 0.9419, 0.8797], ["Lu", 0.801, 0.7452, 0.1656], ["O", 0.7593, 0.0312, 0.438], ["Lu", 0.9206, 0.8943, 0.4528], ["N", 0.3549, 0.7965, 0.6777], ["O", 0.8093, 0.931, 0.1758], ["Lu", 0.992, 0.9647, 0.7371], ["Lu", 0.3741, 0.3491, 0.2815], ["Ga", 0.9013, 0.2439, 0.1509], ["O", 0.2262, 0.4555, 0.3466], ["Lu", 0.2218, 0.2118, 0.8284], ["O", 0.39, 0.516, 0.1714], ["O", 0.1859, 0.7083, 0.1981], ["O", 0.4678, 0.7533, 0.9398], ["O", 0.5451, 0.9382, 0.2856], ["O", 0.9385, 0.6544, 0.0734], ["N", 0.7712, 0.2246, 0.259], ["O", 0.9599, 0.6264, 0.8294], ["O", 0.6293, 0.7456, 0.2267], ["N", 0.6166, 0.5415, 0.0285], ["O", 0.8486, 0.3998, 0.8409], ["N", 0.9708, 0.045, 0.3392], ["O", 0.9174, 0.9028, 0.891], ["O", 0.9429, 0.7577, 0.3126], ["O", 0.1484, 0.5862, 0.9835], ["Lu", 0.532, 0.8611, 0.1061], ["N", 0.8665, 0.3933, 0.0878], ["Lu", 0.3913, 0.0293, 0.3334], ["Lu", 0.1691, 0.1936, 0.092], ["Lu", 0.6859, 0.0495, 0.2577], ["O", 0.067, 0.1384, 0.7334], ["O", 0.3901, 0.9755, 0.0705], ["Lu", 0.8879, 0.6096, 0.4328], ["Lu", 0.3066, 0.632, 0.3086], ["O", 0.9329, 0.1065, 0.0676], ["O", 0.3878, 0.7599, 0.1817], ["O", 0.4031, 0.5345, 0.6331], ["O", 0.5058, 0.0538, 0.8635], ["O", 0.8369, 0.9271, 0.6365], ["O", 0.7687, 0.5754, 0.2779], ["O", 0.9002, 0.3961, 0.3951], ["Ga", 0.9715, 0.592, 0.6779], ["Lu", 0.0461, 0.7656, 0.9379], ["O", 0.1121, 0.8351, 0.7735], ["N", 0.0629, 0.4851, 0.6019], ["Lu", 0.5129, 0.2249, 0.4964], ["N", 0.0509, 0.2681, 0.2249], ["Ga", 0.6214, 0.2831, 0.2392], ["O", 0.2789, 0.3049, 0.6714], ["Lu", 0.2319, 0.8924, 0.1444], ["Ga", 0.3865, 0.7233, 0.5309], ["Lu", 0.784, 0.9878, 0.9845], ["Ga", 0.0749, 0.3872, 0.3356], ["N", 0.8644, 0.2639, 0.6209], ["O", 0.0468, 0.8763, 0.1127], ["O", 0.3297, 0.2799, 0.1142], ["O", 0.3939, 0.365, 0.468], ["Ga", 0.8656, 0.4562, 0.2368], ["Lu", 0.4689, 0.1383, 0.0271], ["O", 0.2947, 0.0476, 0.7235], ["Lu", 0.7467, 0.4019, 0.678], ["Lu", 0.5886, 0.8019, 0.403], ["O", 0.6358, 0.6687, 0.7779]]}, "structure_after_r2scan": {"lattice_angstrom": [[11.614, -0.128, -0.07], [-0.128, 11.427, -0.205], [-0.07, -0.205, 11.516]], "sites_fractional": [["Ga", 0.1026, 0.1433, 0.3312], ["O", 0.4135, 0.8874, 0.4697], ["Lu", 0.4473, 0.3995, 0.0166], ["Lu", 0.8552, 0.1911, 0.4184], ["Lu", 0.1626, 0.8005, 0.6093], ["Ga", 0.4911, 0.5067, 0.5098], ["Ga", 0.9565, 0.9907, 0.1847], ["O", 0.9776, 0.7491, 0.6017], ["O", 0.6114, 0.327, 0.8102], ["N", 0.5201, 0.1757, 0.3116], ["O", 0.0913, 0.9586, 0.5528], ["Lu", 0.9224, 0.243, 0.7958], ["Lu", 0.4302, 0.378, 0.7448], ["O", 0.0706, 0.3168, 0.8996], ["O", 0.6172, 0.0234, 0.067], ["N", 0.1067, 0.2756, 0.4565], ["O", 0.6111, 0.8736, 0.6064], ["Lu", 0.0001, 0.4772, 0.964], ["O", 0.5825, 0.4068, 0.5893], ["Ga", 0.631, 0.1618, 0.7808], ["O", 0.7037, 0.7944, 0.0081], ["N", 0.4838, 0.6464, 0.4325], ["Ga", 0.7021, 0.0098, 0.5795], ["Lu", 0.2333, 0.4509, 0.5433], ["O", 0.2032, 0.0753, 0.9485], ["O", 0.5843, 0.2802, 0.0687], ["O", 0.3758, 0.1203, 0.5138], ["O", 0.2472, 0.675, 0.4928], ["O", 0.2178, 0.7829, 0.9786], ["O", 0.3865, 0.5144, 0.8812], ["Lu", 0.7183, 0.3776, 0.975], ["Lu", 0.3144, 0.6364, 0.027], ["O", 0.8212, 0.5786, 0.629], ["O", 0.5659, 0.4099, 0.3064], ["O", 0.3867, 0.269, 0.8881], ["Lu", 0.1965, 0.1359, 0.5791], ["Ga", 0.6324, 0.6632, 0.9427], ["Lu", 0.5871, 0.5676, 0.2168], ["Lu", 0.7586, 0.763, 0.661], ["N", 0.2274, 0.0592, 0.2575], ["N", 0.6084, 0.1314, 0.6206], ["O", 0.7617, 0.7514, 0.4765], ["Lu", 0.4468, 0.9938, 0.6459], ["Ga", 0.062, 0.6332, 0.1797], ["O", 0.7736, 0.138, 0.8566], ["O", 0.0087, 0.5239, 0.2854], ["Ga", 0.9826, 0.3634, 0.5436], ["Lu", 0.4495, 0.6669, 0.7761], ["Lu", 0.284, 0.924, 0.865], ["Lu", 0.8105, 0.7389, 0.1757], ["O", 0.7496, 0.0157, 0.425], ["Lu", 0.921, 0.8977, 0.4495], ["N", 0.3575, 0.8082, 0.6953], ["O", 0.8073, 0.9277, 0.1717], ["Lu", 0.9923, 0.9687, 0.7272], ["Lu", 0.3826, 0.356, 0.2799], ["Ga", 0.9066, 0.2371, 0.144], ["O", 0.2348, 0.4628, 0.3398], ["Lu", 0.2106, 0.2153, 0.8312], ["O", 0.3994, 0.5123, 0.1692], ["O", 0.165, 0.7341, 0.2498], ["O", 0.4729, 0.7305, 0.9515], ["O", 0.5323, 0.9312, 0.2801], ["O", 0.9457, 0.6589, 0.0705], ["N", 0.7724, 0.2168, 0.2501], ["O", 0.0086, 0.6158, 0.8342], ["O", 0.6326, 0.7443, 0.2311], ["N", 0.62, 0.5274, 0.0288], ["O", 0.8462, 0.4109, 0.8429], ["N", 0.9677, 0.0508, 0.3397], ["O", 0.8942, 0.8852, 0.8621], ["O", 0.9313, 0.7579, 0.3239], ["O", 0.1508, 0.5489, 0.0674], ["Lu", 0.5249, 0.8496, 0.1011], ["N", 0.8722, 0.3879, 0.0903], ["Lu", 0.3949, 0.031, 0.3462], ["Lu", 0.1939, 0.1687, 0.1076], ["Lu", 0.6759, 0.0416, 0.2489], ["O", 0.0615, 0.1427, 0.7225], ["O", 0.3796, 0.9637, 0.0475], ["Lu", 0.8887, 0.613, 0.4357], ["Lu", 0.3055, 0.6402, 0.3129], ["O", 0.92, 0.0962, 0.0622], ["O", 0.3743, 0.751, 0.1743], ["O", 0.3904, 0.5348, 0.6426], ["O", 0.5165, 0.0573, 0.8333], ["O", 0.8396, 0.9457, 0.6259], ["O", 0.7719, 0.5698, 0.2772], ["O", 0.8813, 0.3905, 0.3998], ["Ga", 0.9792, 0.5998, 0.68], ["Lu", 0.0288, 0.7801, 0.9373], ["O", 0.1223, 0.8575, 0.785], ["N", 0.055, 0.5081, 0.5714], ["Lu", 0.522, 0.2393, 0.4919], ["N", 0.062, 0.2593, 0.2108], ["Ga", 0.6241, 0.2762, 0.232], ["O", 0.2659, 0.3093, 0.6719], ["Lu", 0.2263, 0.8803, 0.149], ["Ga", 0.3902, 0.7436, 0.5417], ["Lu", 0.7804, 0.9807, 0.9787], ["Ga", 0.0917, 0.3855, 0.3175], ["N", 0.8617, 0.2805, 0.6141], ["O", 0.0483, 0.895, 0.0987], ["O", 0.3483, 0.2648, 0.1166], ["O", 0.3943, 0.3733, 0.4674], ["Ga", 0.8598, 0.4421, 0.2443], ["Lu", 0.4719, 0.1209, 0.004], ["O", 0.2861, 0.0556, 0.723], ["Lu", 0.7443, 0.4173, 0.6818], ["Lu", 0.5935, 0.8077, 0.4092], ["O", 0.6352, 0.6634, 0.7775]]}, "run_times": ["r²SCAN and HSE06 on the channel's crystal in our DFT code (8 atoms): 26 s on 16 vCPUs (Intel Xeon).", "melt, quench and vibrations of the glass with PET-MAD, 6 runs (111 atoms): 1,173 to 3,582 s each on 4 vCPUs (AMD EPYC, Intel Xeon).", "r²SCAN relaxation of the glass in our DFT code, 6 runs (111 atoms): 244 to 624 s each on 16 vCPUs (AMD EPYC, Intel Xeon).", "levels of the glass in our DFT code, once with HSE06 and twice with dielectric-dependent PBE0, 6 runs (111 atoms): 825 to 2,469 s each on 16 vCPUs (Intel Xeon).", "melt and quench of the insulator on the channel with PET-MAD, 10 runs (221 atoms): 645 to 1,424 s each on 16 vCPUs (AMD EPYC, Intel Xeon).", "r²SCAN relaxation of the stack in our DFT code, 10 runs (221 atoms): 198 to 545 s each on 16 vCPUs (AMD EPYC, Intel Xeon)."]}